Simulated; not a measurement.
{"formula": "La2O2Te", "space_group": "P6_3/mmc", "property": "orbital make-up of the electronic states", "method": {"name": "r²SCAN, with Löwdin's projections of the states", "program": "our DFT code", "known_error": "In our tests on 61 crystals, our DFT code and VASP agreed within 0.05 eV on a centre and 1 point on a share nine times in ten, but another choice of orbitals often changes a share by 10 to 60% of itself, and typically moves a centre by 0.1 eV, or by 0.3 for an early metal's d and 0.7 for a metal's p."}, "notes": ["Our DFT code projects the states on free atoms' orbitals, made orthogonal by Löwdin's method, and our own script averages over energy, so counts and shares are approximate.", "A shell's centre is the mean energy of the middle 80% of its filled states, over all its element's atoms, and its marks are the means around their 10% and 90% points. Its count includes its share of the bonds, so a formally empty shell has one too.", "What a shell has below the lowest energy that is counted, as in the 2s bands of N, O and F, is left out, so its count can be short.", "Energies are from the valence-band top, and states are counted down to −12 eV, or −17 for Te 5s. A shell may have gaps between its marks, so its centre is a mean and needn't be a level. Weight in a distant band can pull a mark far out, and the centre too.", "The shares of the highest filled and the lowest empty state are means over any states that are degenerate with them. Those within 0.3 eV can differ, since a flatter band nearby can outweigh that state.", "The rest of the states lies in shells that aren't named, such as most elements' outer s, or in no orbital, as between the atoms. Most metals' empty p shells aren't projected on, so their neighbours' counts and shares take in part of that weight.", "The d shell of La is wide enough to take in part of the neighbours' states, so its weight in the filled states can be too high.", "The f shell of La is empty in the free atom, so its count is mixed in from other states, and its weight in the filled states depends much on the projection.", "r²SCAN puts the empty f levels of La too low, so their share of the lowest empty states can be too high.", "These states are calculated without spin–orbit coupling, which would split Te 5p.", "The remaining notes are on the crystal's structure and ground state.", "The gap in r²SCAN is typically 20 to 30% too narrow, by our tests.", "With spin–orbit coupling a gap in r²SCAN is usually too narrow, so it needn't be nearer the real one than the gap without."], "values": {"filled_shells": {"La 5d": {"electrons_per_atom": 1.4, "centre_eV": -3.53, "lower_mark_eV": -6.0, "upper_mark_eV": -1.4}, "La 4f": {"electrons_per_atom": 0.2, "centre_eV": -2.71, "lower_mark_eV": -4.1, "upper_mark_eV": -0.8}, "O 2p": {"electrons_per_atom": 4.7, "centre_eV": -3.66, "lower_mark_eV": -4.3, "upper_mark_eV": -2.6}, "Te 5s": {"electrons_per_atom": 1.7, "centre_eV": -10.18, "lower_mark_eV": -10.4, "upper_mark_eV": -10.0}, "Te 5p": {"electrons_per_atom": 4.6, "centre_eV": -1.7, "lower_mark_eV": -3.0, "upper_mark_eV": -0.6}}, "shares_within_0.3_eV_of_the_valence_band_top_percent": {"Te 5p": 78, "La 5d": 10, "La 4f": 7, "O 2p": 4, "the rest": 1}, "shares_within_0.3_eV_of_the_conduction_band_bottom_percent": {"La 5d": 59, "La 4f": 20, "O 2p": 5, "Te 5s": 1, "Te 5p": 1, "the rest": 15}, "shares_of_the_highest_filled_state_percent": {"Te 5p": 80, "La 4f": 8, "La 5d": 5, "O 2p": 5, "the rest": 1}, "shares_of_the_lowest_empty_state_percent": {"La 4f": 29, "La 5d": 26, "O 2p": 3, "Te 5s": 3, "the rest": 39}}, "structure": {"cell": {"a": 4.151, "c": 15.225}, "sites": [["La", "4f", "1/3", "2/3", 0.0985], ["O", "4f", "1/3", "2/3", 0.5585], ["Te", "2b", 0, 0, 0.25]], "relaxed_in": "r²SCAN", "starting_structure": "a guess, made by putting other elements into another crystal's structure, and relaxing or resizing it with learned potentials"}, "ground_state": {"method": "r²SCAN", "program": "our DFT code", "energy_above_hull_meV_per_atom": 115, "magnetic_order": "none"}, "notes_on_the_results": {"notes": ["The remaining notes are on the crystal's structure and ground state.", "The crystal lies 115 meV per atom above another structure of this formula, a measured one (COD 1522145) in space group I4/mmm."]}, "run_times": {"this_property": ["Our DFT code, r²SCAN single point with density of states (10 atoms, 147 k-points, 1,024-point k-mesh for the density of states): 11 s on 16 vCPUs (AMD EPYC)."]}}